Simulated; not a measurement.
{"formula": "Nb4AuZnC2", "space_group": "P-6m2", "property": "optical response and colour of a metal", "method": {"name": "r²SCAN", "program": "dft", "known_error": "In our tests on 21 metals, its reflectance near 633 nm missed the measured one by 4 percentage points in the median, but by 19 to 28 in copper, TiN and AuAl₂, and in an earlier test by 38 in VN."}, "notes": ["The spectrum is that of independent particles, without local fields or spin–orbit coupling. The free electrons' damping isn't calculated, but taken as 0.1 eV. The transitions between bands are smeared by 0.1 eV, and their lifetimes, which would smooth peaks and dips, are left out.", "A reflectance is a flat surface's at normal incidence, and the colour is that of its mirror reflection in daylight. They and ε are means over polarisations. The film is free-standing and has that mean ε, and the sunlight is AM1.5G. The sphere is far smaller than the wavelength, and a value for a range is a mean over photon energy. The dip is the lowest clear local minimum from 390 to 750 nm, and its place is only rough.", "The lowest plasmon is taken as the first energy at which ε₁ rises through zero with an ε₂ under 2, or under 5 if that zero is sharp. The strongest peak of energy loss can lie far higher. Over 8 eV ε₁ often grazes zero, so the plasmon can be many eV wide, and another zero could have counted. Its energy hasn't been tested against measurement."], "values": {"unscreened_plasma_energy_of_free_electrons_eV": 3.71, "least_unscreened_plasma_energy_over_polarisations_eV": 3.29, "polarisation_of_plasmon_and_onset": "across c", "lowest_plasmon_eV": 17.32, "interband_onset_eV": null, "reflectance_percent": {"450 nm": 50, "550 nm": 50, "633 nm": 52, "650 nm": 51}, "permittivity_at_633_nm": {"ε1": 4.2, "ε2": 21}, "dip_in_reflectance": {"wavelength_nm": 570, "reflectance_percent": 49}, "interband_ε2": {"0.5 eV": 44, "0.75 eV": 46, "1 eV": 38, "1.25 eV": 35, "1.5 eV": 23, "2 eV": 21, "3 eV": 19, "5 eV": 8.5}, "colour_CIELAB": {"L*": 76, "a*": 0, "b*": 0, "C*": 0}, "sunlight_absorbed_by_an_opaque_piece_percent": 44, "daylight_through_a_10_nm_film_percent": 22, "width_of_hyperbolic_range_eV": 0.0, "absorption_of_a_small_sphere_in_water_um2_per_um3": {"400 to 700 nm": 12, "700 to 1350 nm": 5.2}, "mean_interband_ε2_from_800_to_2500_nm": 37}, "structure": {"cell": {"a": 3.151, "c": 13.733}, "sites": [["Nb", "2g", 0, 0, 0.3395], ["Nb", "2h", "1/3", "2/3", 0.1654], ["Au", "1a", 0, 0, 0], ["Zn", "1d", "1/3", "2/3", 0.5], ["C", "2i", "2/3", "1/3", 0.253]], "relaxed_in": "r²SCAN", "starting_structure": "a calculated one from the Open Quantum Materials Database"}, "ground_state": {"method": "r²SCAN", "program": "dft", "energy_above_hull_meV_per_atom": 52, "magnetic_order": "none"}, "notes_on_the_results": {"notes": ["The free electrons' plasma energy is 3.71 eV (3.9 across c and 3.3 along c). The plasmon is given for light polarised across c, where the crystal conducts best. That polarisation's ε₁ first rises through zero at 0.52 eV, but with an ε₂ of 44 that is too damped to count as a plasmon. The lowest zero that is sharp, or has little loss, is the plasmon at 17.32 eV.", "Up to 8 eV, the mean ε₂ of the transitions between bands has a local peak of 12 at 6.7 eV. For light polarised across c, the ε₂ of the transitions between bands is already over 1 at 0.3 eV, the lowest energy that is looked at, so no onset is given. A clear window, in which it stays under 1 just above the plasmon, is looked for only where the plasmon lies under 5 eV.", "At 633 nm, depending on the polarisation, it reflects 53% across c and 49% along c, a contrast of 4 points.", "The absorption of a small sphere of it in water has no strong, clear peak between 0.5 and 5 eV, but rises to 46 μm² per μm³ by 5 eV. The sphere's plasmon needs ε₁ near −3.5 and a small ε₂.", "From 3.94 eV to 4.88 eV, ε₁ is negative for one polarisation and positive for another, and that is the widest of several such stretches. But to count as hyperbolic it has to be larger in size than ε₂ in both, and no such range is 0.05 eV wide. Within that stretch it comes nearest at 4.60 eV, where ε is −3.0 + 9.1i across c and 4.4 + 7.3i along c."]}, "run_times": {"this_property": ["r²SCAN single point with independent-particle optics (8 atoms, 784 k-points, 105 bands, k·p interpolation between the k-points): 86 s on 4 vCPUs (AMD EPYC)."]}}